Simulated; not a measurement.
{"step": "CH3N(CH)CHCH* → CH3NCH* + C2H2*", "face": "CoSi₂(110)", "about": "Part of a network of reactions for the thermal atomic layer deposition of CoSi2 on itself. The slab was cut from the crystal at rev-vdW-DF2's lattice (a = 5.349 Å), and is 7.6 Å thick, with its lowest 60% of atoms held and Co and Si outermost. In rev-vdW-DF2 its surface energy is 16% above that of the lowest face that was tried, (111), at chemical potentials midway between those of the film's equilibria with its two neighbouring solids. In rev-vdW-DF2's tests of this slab with Cl, CO and an adatom, a finer k-mesh than the energies' moved an energy of adsorption by up to 0.03 eV (1.8%), a wider cell (where the site was the same) by 0.02 eV (1.3%), and more held layers by 0.03 eV (1.8%), where the percentages are of those energies' mean size.", "method": "Plane-wave PAW DFT in our DFT code. rev-vdW-DF2 made the structures and vibrations, from starts that learned potentials proposed, and r²SCAN+rVV10, optB88-vdW and RPBE are single points on those structures. optB88-vdW is close kin to rev-vdW-DF2, so their agreement shows little, and RPBE has no dispersion, so it binds large fragments too weakly. A star marks what is adsorbed. Each fragment is alone in its cell on a clean face, where a film that grows is crowded and rough. Energies are electronic, with no zero-point energy unless they say so. The slab is Co30Si60, with its lowest 54 atoms held, in a cell of 1.21 nm² by 25 Å, with a dipole correction. Its k-mesh is 2×2 shifted for structures and 3×3 shifted for energies, which are extrapolated from a Gaussian smearing of 0.2 eV. Each energy had a search for lower electronic states. rev-vdW-DF2's also tested for a magnet, and the other methods have spin only where it found one. Wavenumbers are with the slab held still, so by the reduced mass the stretch of a bond to one of its atoms is too low, by up to about half where that atom is much the lighter. Reactants and products are each at their lowest found, and apart, from runs that aren't among those timed here. Atoms count as bonded within 1.22 times the sum of their covalent radii plus 0.1 Å, and hollows of different stacking aren't told apart.", "search": "The learned potential PET-MAD began 18 scans and 40 guesses with the bonds half made, and refined the lowest, which it also tried at 24 other places. Another learned potential climbed from 32 copies of the lowest tops. DFT tried 1 of the lowest paths, and a lower one may exist. Moves between sites and conformers are taken to be faster than the step. One calculator jumped between all these structures, which is the likely cause of any warning on its trajectory's energy.", "known_errors": ["Against 15 barriers of small molecules on Ru, Rh, Ir and NiAl, derived from measurements (three are those of functionals that match molecular beams, one of them RPBE), the mean absolute error was 0.41 eV (46% of the mean size) in rev-vdW-DF2, 0.50 (55%) in r²SCAN+rVV10, 0.35 (39%) in optB88-vdW and 0.16 (18%) in RPBE. On average rev-vdW-DF2 put the 7 from the gas 0.56 eV (77%) too low, the 5 splittings on the surface 0.29 eV (31%) too low and the 3 recombinations 0.28 eV (22%) too high. In rev-vdW-DF2, 29 differences between them of over 0.2 eV (0.87 on average) were 58% off, and 86% had the right sign. So rev-vdW-DF2 missed our pass mark (0.2 eV and 25%, with differences under 50% off and 85% right in sign). RPBE met it. Trends between faces are barely tested. No measured case had a halogen, a precursor or a large ligand, or was on Mo or a silicide.", "A random 162 steps were searched again on PET-MAD alone, about three times as hard and from another seed. In rev-vdW-DF2 its top was over 0.1 eV lower (about 14% of a typical barrier) in 24, and that much higher in 11. Only 10 of the lower ones were converged saddles that lead to the products, and those were at most 0.5 eV lower.", "As a test of the program alone, VASP made r²SCAN+rVV10 single points on the same structures for 1099 steps of smaller fragments without spin. Its barriers differed from our DFT code's by a mean 0.004 eV (0.6% of their mean size), and by at most 0.03."], "outcome": "The top is a saddle that was converged on DFT's forces, with a negative curvature along its mode. DFT relaxations from its two sides gave the structures before and after it. Those could stop at 0.05 eV/Å, so either may be a shelf and no true minimum.", "top_above_the_reactants_eV": {"rev-vdW-DF2": 0.88, "r²SCAN+rVV10": 0.87, "optB88-vdW": 0.88, "RPBE": 1.27, "range": "0.40 eV, 41% of their mean size (0.01 eV without RPBE)"}, "reaction_energy_eV": {"rev-vdW-DF2": -0.35, "r²SCAN+rVV10": -0.46, "optB88-vdW": -0.45, "RPBE": -0.26, "range": "0.20 eV, 53% of their mean size (0.11 eV without RPBE)", "signs": "agree"}, "rates": {"about": "By transition-state theory, at kT/h over the highest in free energy of the top and the two sides, with no tunnelling, diffusion or count of equivalent paths. Where two fragments meet, a constant is per site, and is to be multiplied by both coverages. The adsorbate's atoms vibrate harmonically on a rigid slab, with imaginary modes and those under 50 cm⁻¹ raised to that, which understates the entropy of what is loosely bound.", "°C": [200, 300, 400], "forward": {"rev-vdW-DF2_zero_point_change_to_the_top_eV": -0.1, "rev-vdW-DF2_prefactor_over_the_top_at_300_°C_per_s": "1.2e+12", "log10_rate_constant_per_s": {"rev-vdW-DF2": [3.7, 5.2, 6.3], "r²SCAN+rVV10": [3.8, 5.3, 6.4], "optB88-vdW": [3.7, 5.2, 6.3], "RPBE": [-0.4, 1.8, 3.4], "range": [4.2, 3.5, 3.0], "range_without_RPBE": [0.1, 0.1, 0.1]}}, "backward": {"rev-vdW-DF2_zero_point_change_to_the_top_eV": -0.02, "rev-vdW-DF2_prefactor_over_the_top_at_300_°C_per_s": "5.6e+11", "log10_rate_constant_per_s": {"rev-vdW-DF2": [-1.2, 1.1, 2.7], "r²SCAN+rVV10": [-2.2, 0.2, 1.9], "optB88-vdW": [-2.2, 0.2, 1.9], "RPBE": [-4.4, -1.6, 0.4], "range": [3.2, 2.7, 2.3], "range_without_RPBE": [1.0, 0.9, 0.8]}}}, "in_rev-vdW-DF2": {"apart": {"CH3N(CH)CHCH*": "C to 1 Co and 1 Si (×2)", "C2H2*": "C to 1 Co and 1 Si (×2)", "CH3NCH*": "C to 1 Si; N to 1 Si"}, "along_the_path": {"before": {"eV_against_the_top_on_the_structures_mesh": -0.18, "parting_C3–N5_Å": 1.55, "bonded": "C to 1 Co and 1 Si (×2); C to 1 Si; N to 1 Si"}, "top": {"eV_against_the_top_on_the_structures_mesh": 0.0, "parting_C3–N5_Å": 1.92, "bonded": "C to 1 Co and 1 Si (×2); C to 1 Si; N to 1 Si"}, "after": {"eV_against_the_top_on_the_structures_mesh": -0.97, "parting_C3–N5_Å": 3.13, "bonded": "C to 1 Co and 1 Si (×3); N to 1 Co and 1 Si"}}, "at_the_top": {"bonds_to_the_slab_Å": {"C1–Si(s)": [1.87], "C1–Co(s)": [2.01], "C3–Si(s)": [1.96], "N5–Si(s)": [1.95], "C6–Si(s)": [1.91], "C6–Co(s)": [1.98]}, "own_bonds_Å": {"C1–C3": 1.44, "N5–C6": 1.44, "N5–C8": 1.48}, "bader_charge_e": -2.5, "bader_charges_e": {"C1": -0.85, "C3": -0.52, "N5": -1.12, "C6": -0.49, "C8": 0.29}, "work_function_eV": {"clean": 5.09, "with_it": 4.36}, "d_band_centre_of_the_bonded_atoms_when_clean_eV": -1.17, "largest_move_of_a_slab_atom_Å": 0.23, "wavenumbers_cm-1": "411i 153 183 269 279 317 370 393 439 496 552 603 643 739 756 878 992 1040 1082 1099 1124 1158 1222 1251 1386 1429 1441 2933 2960 2963 2985 3004 3024", "structure_Å": "C1 0.00 0.00 1.41; H2 -0.20 -0.53 2.35; C3 0.01 1.44 1.46; H4 -0.36 1.84 2.42; N5 1.79 2.16 1.49; C6 2.87 1.22 1.37; H7 3.34 0.98 2.34; C8 1.84 2.91 2.78; H9 2.79 3.45 2.85; H10 1.02 3.64 2.80; H11 1.75 2.20 3.62; Co(s) -1.47 0.17 0.05; Si(s) 0.60 -1.13 0.04; Si(s) -0.74 2.43 -0.05; Si(s) 1.94 3.34 -0.05; Co(s) 3.96 2.13 -0.01; Si(s) 3.11 -0.17 0.08"}}, "run_times": ["a search for a fragment's poses with the learned potential PET-MAD (101 atoms): 1,369 s on 16 vCPUs (Intel Xeon).", "a search for a step's saddles with the learned potential PET-MAD (101 atoms): 1,039 s on 16 vCPUs (AMD EPYC).", "rev-vdW-DF2 search for a saddle and its ends in our DFT code, with the learned potential PET-MAD choosing the steps (101 atoms): 484 s on 16 vCPUs (Intel Xeon).", "rev-vdW-DF2 relaxation of a slab in our DFT code (90 atoms): 25 s on 16 vCPUs (AMD EPYC).", "rev-vdW-DF2 single point on a slab in our DFT code, with a search for lower electronic states, 3 runs (90 to 101 atoms): 59 to 470 s each on 16 vCPUs (AMD EPYC, Intel Xeon).", "r²SCAN+rVV10 single point on a slab in our DFT code, with a search for lower electronic states, 2 runs (90 to 101 atoms): 132 to 492 s each on 16 vCPUs (AMD EPYC, Intel Xeon).", "optB88-vdW single point on a slab in our DFT code, with a search for lower electronic states, 2 runs (90 to 101 atoms): 82 to 154 s each on 16 vCPUs (Intel Xeon).", "RPBE single point on a slab in our DFT code, with a search for lower electronic states, 2 runs (90 to 101 atoms): 38 to 94 s each on 16 vCPUs (AMD EPYC, Intel Xeon).", "searches for saddles and their ends with a learned potential, and not DFT (101 atoms): 25 s on one shared H100.", "rev-vdW-DF2 force constants of an adsorbate by finite differences in our DFT code, 2 runs (101 atoms): 566 to 741 s each on 16 vCPUs (Intel Xeon)."]}